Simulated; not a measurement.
{"formula": "La2NiPt4Si3", "space_group": "P-4m2", "property": "magnetic ground state among collinear orders", "method": {"name": "r²SCAN", "program": "dft", "known_error": "On metals of V to Ni other than oxides and halides in our tests, it told rightly whether a magnet has a net moment or is an antiferromagnet in 82 of 96, made strong magnets' net moments 14% too large on average, and gave moments to 13 of 22 that have no magnetic order. Its competing phases and elements may have used any of our builds. Put on one zero, their energies agreed within 0.13 meV per atom in nine of ten, but about one magnetic run in fifty ended in another state."}, "notes": ["The moments are spins alone, and a site's is that within a sphere whose radius is about 0.4 of its atom's shortest bond.", "The values with spin–orbit coupling rest on a further run, with no atom moved and the spins started along c. All the others leave it out.", "Moments that are too large can reverse the polarisation's sign, as they do in iron.", "In our tests r²SCAN made most magnetic metals' net moments too large, a few by over half. A weak moment can be several times too large, and even a large one may not be real."], "caution": "Some of these results are doubtful; see the notes after them.", "structure": {"cell": {"a": 4.279, "c": 9.913}, "sites": [["La", "2g", 0, 0.5, 0.2382], ["Ni", "1a", 0, 0, 0], ["Pt", "1c", 0.5, 0.5, 0.5], ["Pt", "1d", 0, 0, 0.5], ["Pt", "2g", 0, 0.5, 0.8705], ["Si", "1b", 0.5, 0.5, 0], ["Si", "2g", 0, 0.5, 0.6284]], "relaxed_in": "r²SCAN", "starting_structure": "a calculated one from the Alexandria database"}, "values": {"magnetic_order": "ferromagnetic", "kind_of_order_is_decided_in_this_method": false, "net_moment_μB_per_formula_unit": 0.36, "magnetisation_T": 0.023, "site_moments_μB": {"Ni": 0.28}, "spin_polarisation_at_fermi_level_percent": -18, "with_spin_orbit": {"sizes_of_spin_moments_μB": {"Ni": 0.4}, "net_spin_moment_μB_per_formula_unit": 0.56}, "without_it_on_the_same_k_points": {"sizes_of_spin_moments_μB": {"Ni": 0.47}, "net_spin_moment_μB_per_formula_unit": 0.69}, "list_of_orders": [{"order": "parallel spins", "energy_meV_per_magnetic_atom": 0}, {"order": "no moments", "energy_meV_per_magnetic_atom": 2.3}]}, "ground_state": {"method": "r²SCAN", "program": "dft", "energy_above_hull_meV_per_atom": 63}, "notes_on_the_results": {"notes": ["By their coarse meshes of k-points, the list's energies can be several meV off.", "The polarisation is averaged over about 0.1 eV, and is negative since it favours the minority spin.", "The magnetic order is undecided, since the lowest states are too close to rank with confidence. One of them has no moments, and the values are for another. DFT often gives a metal weak moments that the real one lacks, so this one's may not be real.", "This is the lowest state found from eight collinear starts. The list's distances and energies, per Ni, are from rougher runs with fewer k-points, on the structure relaxed from parallel spins. With the full k-points, and relaxed only where that promised a gain, the best other state lies 0.9 meV per Ni higher.", "Its states at the Fermi level have no value with spin–orbit coupling, since the ground state and the further runs with it and without it don't all have the same net moment, which may or may not be the coupling's doing."]}}